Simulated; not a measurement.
{"formula": "CaRhBN", "space_group": "P4/nmm", "property": "orbital make-up of the electronic states", "method": {"name": "r²SCAN, with Löwdin's projections of the states", "program": "our DFT code", "known_error": "In our tests on 61 crystals, our DFT code and VASP agreed within 0.05 eV on a centre and 1 point on a share nine times in ten, but another choice of orbitals often changes a share by 10 to 60% of itself, and typically moves a centre by 0.1 eV, or by 0.3 for an early metal's d and 0.7 for a metal's p."}, "notes": ["Our DFT code projects the states on free atoms' orbitals, made orthogonal by Löwdin's method, and our own script averages over energy, so counts and shares are approximate.", "A shell's centre is the mean energy of the middle 80% of its filled states, over all its element's atoms, and its marks are the means around their 10% and 90% points. Its count includes its share of the bonds, so a formally empty shell has one too.", "What a shell has below the lowest energy that is counted, as in the 2s bands of N, O and F, is left out, so its count can be short.", "Energies are from the Fermi level, and states are counted down to −12 eV. A shell may have gaps between its marks, so its centre is a mean and needn't be a level. Weight in a distant band can pull a mark far out, and the centre too.", "Densities of states are of both spins, and are converged to about 5%, except beside narrow peaks and in dips. Those at the Fermi level are averaged over about 0.1 eV, so beside a steep edge they take in its tail.", "The rest of the states lies in shells that aren't named, such as most elements' outer s, or in no orbital, as between the atoms. Most metals' empty p shells aren't projected on, so their neighbours' counts and shares take in part of that weight.", "The empty d shell of Ca is projected on for the shares, and not for the counts.", "The d shell of Ca is wide enough to take in part of the neighbours' states, so its weight at the Fermi level can be too high."], "structure": {"origin_choice": 2, "cell": {"a": 3.663, "c": 7.731}, "sites": [["Ca", "2c", 0.25, 0.25, 0.3442], ["Rh", "2a", 0.75, 0.25, 0], ["B", "2c", 0.25, 0.25, 0.832], ["N", "2c", 0.25, 0.25, 0.654]], "relaxed_in": "r²SCAN", "starting_structure": "a calculated one from the Alexandria database"}, "values": {"filled_shells": {"Rh 4d": {"electrons_per_atom": 8.3, "centre_eV": -2.42, "lower_mark_eV": -5.4, "upper_mark_eV": -0.5}, "B 2p": {"electrons_per_atom": 2.1, "centre_eV": -4.33, "lower_mark_eV": -6.5, "upper_mark_eV": -2.3}, "N 2p": {"electrons_per_atom": 4.4, "centre_eV": -3.11, "lower_mark_eV": -5.3, "upper_mark_eV": -1.0}}, "states_at_the_fermi_level_per_eV_per_atom": 0.24, "mean_states_per_eV_per_atom_in_ranges_from_the_fermi_level": {"−1.5 to 0 eV": 0.84, "−0.3 to 0 eV": 0.41, "0 to 0.3 eV": 0.21, "0 to 1.5 eV": 0.17}, "shares_at_the_fermi_level_percent": {"Rh 4d": 71, "B 2p": 8, "N 2p": 7, "Ca 3d": 4, "the rest": 10}, "states_at_the_fermi_level_per_eV_per_atom_of_its_element": {"Ca 3d": 0.036, "Rh 4d": 0.67, "B 2p": 0.074, "N 2p": 0.071}}, "ground_state": {"method": "r²SCAN", "program": "our DFT code", "energy_above_hull_meV_per_atom": 14, "magnetic_order": "none"}, "notes_on_the_results": {"notes": ["Within 1.5 eV of the Fermi level the density of states, per eV and atom and averaged over about 0.1 eV, is highest (1.29) at −1.40 eV. It stays above half of that from −1.58 to −0.38 eV, which reaches beyond those 1.5 eV. Within 1.5 eV of the Fermi level it is lowest (0.086) at the upper end of that range."]}, "run_times": {"this_property": ["Our DFT code, r²SCAN single point with density of states, 2 runs (8 atoms, 500 k-points, 2,916-point k-mesh for the density of states): 7 to 11 s each on 16 vCPUs (AMD EPYC).", "Of these, the runs added for the analysis of the shells (methods run: r²SCAN) used 2.9 vCPU-minutes.", "Of these, the runs added for the analysis of the Fermi level (methods run: r²SCAN) used 1.9 vCPU-minutes.", "A calculation may also rest on runs that weren't added for it."]}}